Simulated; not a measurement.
{"formula": "Cu2ZnSiTe4", "space_group": "I-42m", "property": "core-level binding energy in X-ray photoemission", "of": {"line": "Cu 2p3/2"}, "method": {"name": "HSE06 without the valence electrons' spin–orbit coupling, with a core electron taken out of one atom in a supercell of 64 atoms, and the valence electrons relaxed (ΔSCF)", "program": "dft", "known_error": "In our tests without moments, this calculation in HSE06 put 15 measured lines of elements past Ti too low by 0.4 to 2.8 eV, so only differences between one element's crystals should be set against measurements."}, "notes": ["The hole leaves the supercell charged. The DFT code adds 0.16 eV for its periodic images, with the electrons' permittivity of 10.8 to 11.7 that it gives in r²SCAN.", "Counted from the valence band's top, an energy tells as much of that top as of the atom's charge, and a spectrum that is counted from the Fermi level would lie higher.", "If the valence band's top is mainly of the p states of Te, spin–orbit coupling would raise it, and the energy with it, by tenths of an eV.", "The energies are the calculation's own, with no measured line to set their scale. In the supercell, the DFT code's search for a lower state of the electrons was off. Satellites, vibrations and surfaces are left out.", "The remaining notes are on the crystal's structure and ground state.", "r²SCAN+rVV10 puts Cu's and Ag's filled d levels too high, so such a compound's gap is typically 0.6 to 1.1 eV too narrow, and can close.", "With spin–orbit coupling a gap in r²SCAN+rVV10 is usually too narrow, so it needn't be nearer the real one than the gap without."], "values": {"binding_energy_from_the_valence_band_top_eV": 930.24, "counted_from": "the valence band's top"}, "structure": {"cell": {"a": 5.947, "c": 11.842}, "sites": [["Cu", "4d", 0, 0.5, 0.25], ["Zn", "2a", 0, 0, 0], ["Si", "2b", 0, 0, 0.5], ["Te", "8i", 0.2422, 0.2422, 0.3703]], "relaxed_in": "r²SCAN+rVV10", "starting_structure": "a calculated one from the Materials Project"}, "ground_state": {"method": "r²SCAN+rVV10", "program": "dft", "energy_above_hull_meV_per_atom": 11, "magnetic_order": "none"}, "notes_on_the_results": {"notes": ["The same calculation in plain r²SCAN gives 935.98 eV. Part of that difference is the core's own, and alike in all of the element's crystals."]}, "run_times": {"this_property": ["HSE06 single point (8 atoms, 72 k-points): 31 s on 16 vCPUs (AMD EPYC).", "r²SCAN DFPT permittivity and Born charges with their ground state (8 atoms, 147 k-points, 147-point k-mesh for the density and further k-points of its own for the field's response): 35 s on 16 vCPUs (AMD EPYC).", "pydefect, image-charge correction: 2 s on 4 vCPUs (AMD EPYC).", "HSE06 ΔSCF core-level binding energy from a ground state and a spin-polarised core-hole run (64 atoms, 9 k-points): 70 min on 32 vCPUs (Intel Xeon).", "r²SCAN+rVV10 single point (8 atoms, 72 k-points): 13 s on 4 vCPUs (AMD EPYC).", "r²SCAN single point (8 atoms, 72 k-points): 9 s on 4 vCPUs (AMD EPYC).", "r²SCAN ΔSCF core-level binding energy from a ground state and a spin-polarised core-hole run (64 atoms, 9 k-points): 3.3 min on 16 vCPUs (AMD EPYC).", "Together these used 39 vCPU-hours."]}}